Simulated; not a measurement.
{"formula": "Y6Bi5Sb", "space_group": "C2/m", "property": "electric field gradients and quadrupole couplings", "method": {"name": "r²SCAN+rVV10", "program": "dft", "known_error": "In our tests on 74 crystals, 83 quadrupole couplings of various elements lay typically 10% from the measured ones, and within 25% four times in five, though small ones can be far off."}, "notes": ["The gradients are for atoms at rest. Vzz is the tensor's principal value of largest size. A coupling is the size of eQVzz/h, for the isotope's tabulated quadrupole moment Q (Stone, IAEA, INDC(NDS)-0833, 2021, and for Bi arXiv:2503.19488). A site's number counts its element's sites in the structure's order. The gradients are calculated with harder PAW data than usual, which can change the gradients at elements other than Bi by about a tenth.", "Spin–orbit coupling is left out, which can move the gradients at and beside Bi and Sb. In our tests it moved some heavy elements' by next to nothing, and Bi's in Bi₂Se₃ by over half."], "caution": "Some of these results are doubtful; see the notes after them.", "values": {"sites": {"Y1": {"Vzz_1e21_V_per_m2": -0.13, "asymmetry": 0.03}, "Y2": {"Vzz_1e21_V_per_m2": -0.15, "asymmetry": 0.18}, "Bi1": {"Vzz_1e21_V_per_m2": 2.0, "asymmetry": 0.33, "Vzz_axis": "towards a neighbouring Y", "isotope": "209Bi", "quadrupole_coupling_size_MHz": 20.4, "highest_NQR_line_MHz": 3.37}, "Bi2": {"Vzz_1e21_V_per_m2": -1.04, "asymmetry": 0.08, "Vzz_axis": "towards a neighbouring Y", "isotope": "209Bi", "quadrupole_coupling_size_MHz": 10.6, "highest_NQR_line_MHz": 1.76}, "Bi3": {"Vzz_1e21_V_per_m2": -0.49, "asymmetry": 0.3, "Vzz_axis": "at 46° to its shortest bond (to Y)", "isotope": "209Bi", "quadrupole_coupling_size_MHz": 5.05, "highest_NQR_line_MHz": 0.835}, "Sb": {"Vzz_1e21_V_per_m2": null}}}, "structure": {"cell": {"a": 7.683, "b": 13.305, "c": 7.687, "beta": 109.45}, "sites": [["Y", "4i", 0.253, 0, 0.7489], ["Y", "8j", 0.2476, 0.335, 0.7479], ["Bi", "2a", 0, 0, 0], ["Bi", "4g", 0, 0.3322, 0], ["Bi", "4h", 0, 0.1665, 0.5], ["Sb", "2d", 0, 0.5, 0.5]], "relaxed_in": "r²SCAN+rVV10", "starting_structure": "a calculated one from the Alexandria database"}, "ground_state": {"method": "r²SCAN+rVV10", "program": "dft", "energy_above_hull_meV_per_atom": 0, "magnetic_order": "none"}, "notes_on_the_results": {"notes": ["In 10²¹ V/m², Vzz comes out as +0.16 (asymmetry 0.19) at Sb. That isn't given as a value, since it changes much with the k-points.", "At Bi1, a coarser mesh of k-points changes the gradient by 6%.", "At Bi2, a coarser mesh of k-points changes the gradient by 12%.", "At Bi3, a coarser mesh of k-points changes the gradient by 25%.", "By Löwdin's projections, Bi1's p orbital along the axis of Vzz holds 1.33 electrons, and the two across it 1.33 each on average; Bi2's p orbital along the axis of Vzz holds 1.33 electrons, and the two across it 1.33 each on average; Bi3's p orbital along the axis of Vzz holds 1.33 electrons, and the two across it 1.33 each on average. These counts move charge from anions to cations, so they compare only between sites with like neighbours, and to about 0.03 electron. In our tests an imbalance of under 0.2 electron followed the gradient poorly.", "At Y1 and Y2, a coarser mesh of k-points may change the gradient by up to a quarter, or by 0.04 × 10²¹ V/m² where it is small.", "The remaining notes are on the crystal's structure and ground state.", "Spin–orbit coupling takes the ground state's density of states at the Fermi level from 0.12 to 0.15 per eV per atom."]}, "run_times": {"this_property": ["r²SCAN+rVV10 single point with electric field gradients, 2 runs (12 atoms, 800 eV cutoff): 38 s (256 k-points) and 72 s (525 k-points) on 16 vCPUs (AMD EPYC).", "r²SCAN+rVV10 single point (12 atoms, 256 k-points): 25 s on 16 vCPUs (AMD EPYC).", "Together these used 36 vCPU-minutes."]}}